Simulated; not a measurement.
{"formula": "Ba2CoNpO6", "space_group": "Fm-3m", "property": "refractive index and optical absorption", "method": {"name": "r²SCAN+U by independent particles, moved to HSE06's gap, without excitons, local fields, phonons or spin–orbit coupling", "program": "dft", "known_error": "We have no test on magnets, and in our tests on 54 other crystals with direct gaps over 1.2 eV, it missed the refractive index measured below the gap by 3% on average."}, "notes": ["Spin–orbit coupling, which is left out, splits a partly filled f shell, and may change the gap and this spectrum markedly.", "The onsets share the error of HSE06's gap. We have no test on such magnets, and in our tests on four magnetic dioxides of actinides HSE06 missed the measured gap by 0.3 eV on average.", "The remaining notes are on the crystal's structure and ground state.", "A partly filled 5f shell has several states in r²SCAN, and a calculation can end in one that is up to 0.1 eV per atom above the lowest, with another gap and another ranking of the magnetic orders.", "The ground state's moments on neptunium are the spins alone, without the orbital moments that spin–orbit coupling brings. The real moments on neptunium, and their order, may be quite different, or they may vanish.", "r²SCAN puts the filled 5f levels of neptunium too high and the empty ones too low, so the real gap may be much wider than r²SCAN's, as it was by 1.5 to 2 eV in our tests of three dioxides.", "With spin–orbit coupling a gap in r²SCAN+U is usually too narrow, so it needn't be nearer the real one than the gap without.", "r²SCAN+U can choose the wrong magnetic order, or give one to a crystal that really has none."], "caution": "Some of these results are doubtful; see the notes after them.", "values": {"refractive_index_at_long_wavelengths": 2.23, "electronic_permittivity": 4.96, "refractive_index_at_589_nm": 2.33, "abbe_number": 15, "onset_of_direct_absorption_at_1_per_μm_eV": 3.4, "onset_above_band_gap_eV": 0.33, "onset_of_direct_absorption_at_10_per_μm_eV": 3.47, "direct_absorption_at_589_nm_per_μm": 0, "efficiency_of_an_ideal_solar_cell_0.5_μm_thick_by_direct_absorption_percent": 1.6}, "structure": {"cell": {"a": 8.347}, "sites": [["Ba", "8c", 0.25, 0.25, 0.25], ["Co", "4a", 0, 0, 0], ["Np", "4b", 0.5, 0.5, 0.5], ["O", "24e", 0.2523, 0, 0]], "relaxed_in": "r²SCAN+U (U = 2.3 eV on Co)", "starting_structure": "a calculated one from the Alexandria database"}, "ground_state": {"method": "r²SCAN+U", "program": "dft", "energy_above_hull_meV_per_atom": 0, "magnetic_order": "ferromagnetic"}, "notes_on_the_results": {"notes": ["Every transition is moved up by 0.94 eV, which makes the least direct gap 3.33 eV, as in HSE06. The band gap in HSE06 is 3.07 eV, and without a phonon or the flip of a spin nothing is absorbed between the two.", "The transition across r²SCAN+U's least direct gap, at L, is forbidden or nearly so: its Kane energy 2|p|²/m is under 0.01 eV. The first transition at that point whose mean Kane energy is 1 eV or more lies 2.70 eV higher.", "Up to 10 eV, the mean ε₂, smoothed by 0.1 eV, has peaks of 7.4 at 4.4 eV, 4.0 at 6.5 eV and 5.3 at 9.0 eV.", "Sunlight (AM1.5G) offers 1.5 mA/cm² above the band gap of 3.07 eV, of which a film 500 nm thick on a mirror, with no reflection at its front, absorbs 0.6 by direct transitions. With only the radiative loss of a perfect absorber with that gap, a film's efficiency would be 1.6%.", "In a magnet one shift for all transitions is crude, and those within an ion's own shell, which colour many such crystals, are missing. Its magnetic order, with its orbitals, has less symmetry than the given structure, and so adds to any difference between polarisations. Domains, or warmth, would average that part out. With Np, spin–orbit coupling could lower the edge by anything from almost nothing to about 1.2 eV, and no value from this spectrum is corrected for that. If p, d or f levels of Np form a band edge, spin–orbit coupling mixes them, which can brighten a weak or forbidden transition, though not one that parity forbids. r²SCAN+U misplaces the f levels of Np, so the transitions from or to them are unreliable.", "The order of its spins splits polarisations that the given structure makes alike, so the spread of the onsets is unsure, and the birefringence may owe something to that order."]}, "run_times": {"this_property": ["HSE06 single point with band energies, 2 runs (10 atoms, 4×4×4 k-mesh, bands at 2 k-points, spin-polarised): 80 to 92 s each on 16 vCPUs (Intel Xeon).", "PBEsol+U single point, 2 runs (10 atoms, 16 k-points, spin-polarised): 6 to 10 s each on 4 vCPUs (Intel Xeon).", "PBEsol+U search for the lowest filling of the orbitals (10 atoms, 16 k-points, spin-polarised, light settings): 77 s on 4 vCPUs (Intel Xeon).", "r²SCAN+U single point with independent-particle optics, 2 runs (10 atoms, 320 k-points, spin-polarised): 70 s (1 k-point for the optics, 43 empty bands) and 22 min (59 empty bands, k·p interpolation between the k-points) on 4 vCPUs (Intel Xeon).", "Together these used 2.4 vCPU-hours."]}}